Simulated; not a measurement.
{"formula": "Cs2KGaF6", "space_group": "Fm-3m", "property": "relaxed structure and formation energy", "method": {"name": "r²SCAN", "program": "dft", "known_error": "On oxides and halides in our tests, it missed measured formation enthalpies by 0.07 eV per atom and volumes by 1% on average. Its competing phases and elements may have used any of our builds. Put on one zero, their energies agreed within 0.13 meV per atom in nine of ten, but about one magnetic run in fifty ended in another state."}, "notes": ["A learned potential took the relaxation's first steps, and DFT finished it. No distortion of lower symmetry was looked for, except any that an order of spins or orbitals brings, so the crystal may be unstable against one.", "The hull is built from a list of measured and predicted phases of these elements, in the same method. Most of those were relaxed by a learned potential and then loosely by DFT, which in a few left the potential's cell as it was.", "The formation energy is relative to bcc Cs, bcc K, α-Ga and F₂ molecules.", "Our list of phases has no other structure of this formula, so none was compared.", "The relaxed crystal is itself among the listed phases, one from the Materials Project.", "The gap of a halide in r²SCAN is typically 25 to 35% too narrow, by our tests."], "structure": {"cell": {"a": 8.977}, "sites": [["Cs", "8c", 0.25, 0.25, 0.25], ["K", "4a", 0, 0, 0], ["Ga", "4b", 0.5, 0.5, 0.5], ["F", "24e", 0.2877, 0, 0]], "relaxed_in": "r²SCAN", "before_relaxation": {"source": "a calculated one from the Materials Project", "space_group": "Fm-3m", "cell": {"a": 9.157}, "sites": [["Cs", "8c", 0.25, 0.25, 0.25], ["K", "4a", 0, 0, 0], ["Ga", "4b", 0.5, 0.5, 0.5], ["F", "24e", 0.2881, 0, 0]]}}, "values": {"formation_energy_eV_per_atom": -3.092, "energy_above_hull_meV_per_atom": 0, "cohesive_energy_eV_per_atom": 4.12, "band_gap_eV": 7.36, "gap_is_direct": true, "least_direct_gap_eV": 7.36, "density_g_per_cm3": 4.49, "volume_Å3_per_atom": 18.09, "magnetic_order": "none", "dimensions_of_bonding": 3, "is_polar": false, "nearest_neighbours_Å": {"Ga–F": 1.91, "K–F": 2.58, "Cs–F": 3.19}, "neighbours": {"Cs": "12 F at 3.19 Å [distorted CsF₁₂ cuboctahedron]", "K": "6 F at 2.58 Å [KF₆ octahedron]", "Ga": "6 F at 1.91 Å [GaF₆ octahedron]", "F": "1 Ga at 1.91 Å, 1 K at 2.58 Å and 4 Cs at 3.19 Å"}, "shortest_distances_of_other_pairs_Å": {"Cs–K": 3.89, "Cs–Ga": 3.89}, "lowest_mixture_of_other_formulas": [{"formula": "Cs3GaF6", "space_group": "I4/m", "share_of_atoms": 0.667, "formation_energy_eV_per_atom": -3.05, "structure_is_by_analogy": true}, {"formula": "K3GaF6", "space_group": "I4/m", "share_of_atoms": 0.333, "formation_energy_eV_per_atom": -3.061}], "energy_above_that_mixture_meV_per_atom": -38}, "notes_on_the_results": {"notes": ["No moments survive from a start with parallel spins.", "The band gap is direct, at Γ."]}, "run_times": {"relaxation_and_ground_state": ["The learned potential PET-MAD, first guess at the structure, which DFT may not use (10 atoms): 9 s on 4 vCPUs (AMD EPYC).", "r²SCAN single point, 2 runs (10 atoms): 6 s (4×4×4 k-mesh, spin-polarised) and 7 s (6×6×6 k-mesh) on 4 vCPUs (AMD EPYC).", "r²SCAN relaxation (10 atoms, 4×4×4 k-mesh, 4 steps): 8 s on 4 vCPUs (AMD EPYC).", "r²SCAN single point with band energies, 2 runs (10 atoms, 4×4×4 k-mesh): 4 s (bands at 2 k-points) and 8 s (bands at 32 k-points) on 4 vCPUs (AMD EPYC).", "Together these used 2.8 vCPU-minutes."]}}